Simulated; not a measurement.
{"series": "Adatoms on W(110) with Ag in a quarter of its top layer", "what_changes": "the adatom", "about": "These values are gathered from the members' own records, and the series may have further members that aren't given here. A pair of members is compared in the methods that have both. The methods disagree on it if two put it in opposite orders, each by more than any stated margin, and it's otherwise too close to tell if one is within that margin. Signs are counted likewise. A percentage is null where the mean size is within the margin. Agreement between methods doesn't show that they're right.", "quantities": [{"quantity": "barrier for hopping, in the easiest direction, in eV", "methods_and_checks": ["Plane-wave PAW in the DFT code. Sites and paths were searched on a learned potential that was corrected to each member's first method, and were converged in every semilocal one, while any hybrid's values are single points. A barrier for hopping is the highest saddle on the lowest route that was found from the adatom's lowest site to a copy of it, less that site's energy. On flat faces, mostly of metals, r²SCAN+rVV10's barriers have a median error of 26% against 87 measurements, which misses our mark of 20%. No strained, capped, alloyed or partly covered metal was among them."], "members": [{"member": "Cu", "r²SCAN+rVV10": 0.681, "PBEsol": 0.689, "RPBE": 0.62}, {"member": "Mo", "r²SCAN+rVV10": 1.798, "PBEsol": 2.022, "RPBE": 1.897}, {"member": "Ru", "r²SCAN+rVV10": 2.115, "PBEsol": 2.123, "RPBE": 2.073}], "agreement": {"margin": 0.02, "all methods": {"on_each_member's_sign": {"agree": 3, "disagree": 0}, "on_each_pair's_order": {"agree": 3, "disagree": 0}}, "PBEsol against r²SCAN+rVV10": {"on_each_member's_sign": {"agree": 3, "disagree": 0}, "on_each_pair's_order": {"agree": 3, "disagree": 0}, "mean_difference": 0.08, "mean_absolute_difference_as_percent_of_the_mean_size": 5.2, "mean_absolute_difference_in_changes_between_members_as_percent_of_their_mean_size": 15.1}, "RPBE against r²SCAN+rVV10": {"on_each_member's_sign": {"agree": 3, "disagree": 0}, "on_each_pair's_order": {"agree": 3, "disagree": 0}, "mean_difference": -0.00133, "mean_absolute_difference_as_percent_of_the_mean_size": 4.4, "mean_absolute_difference_in_changes_between_members_as_percent_of_their_mean_size": 11.2}}}, {"quantity": "barrier for exchange with a surface atom, in eV", "methods_and_checks": ["Plane-wave PAW in the DFT code. Sites and paths were searched on a learned potential that was corrected to each member's first method, and were converged in every semilocal one, while any hybrid's values are single points. In an exchange the adatom takes a surface atom's place, and that atom becomes the adatom. On flat faces, mostly of metals, r²SCAN+rVV10's barriers have a median error of 26% against 87 measurements, which misses our mark of 20%. No strained, capped, alloyed or partly covered metal was among them."], "members": [{"member": "Cu", "r²SCAN+rVV10": 0.5, "PBEsol": 0.524, "RPBE": 0.406}, {"member": "Mo", "r²SCAN+rVV10": 1.666, "PBEsol": 1.726, "RPBE": 1.374}, {"member": "Ru", "r²SCAN+rVV10": 1.557, "PBEsol": 1.625, "RPBE": 1.309}, {"member": "W", "r²SCAN+rVV10": 1.894, "PBEsol": 1.951, "RPBE": 1.604}], "agreement": {"margin": 0.02, "all methods": {"on_each_member's_sign": {"agree": 4, "disagree": 0}, "on_each_pair's_order": {"agree": 6, "disagree": 0}}, "PBEsol against r²SCAN+rVV10": {"on_each_member's_sign": {"agree": 4, "disagree": 0}, "on_each_pair's_order": {"agree": 6, "disagree": 0}, "mean_difference": 0.0523, "mean_absolute_difference_as_percent_of_the_mean_size": 3.7, "mean_absolute_difference_in_changes_between_members_as_percent_of_their_mean_size": 3.1}, "RPBE against r²SCAN+rVV10": {"on_each_member's_sign": {"agree": 4, "disagree": 0}, "on_each_pair's_order": {"agree": 6, "disagree": 0}, "mean_difference": -0.231, "mean_absolute_difference_as_percent_of_the_mean_size": 16.5, "mean_absolute_difference_in_changes_between_members_as_percent_of_their_mean_size": 14.8}}}, {"quantity": "adsorption energy, in eV", "methods_and_checks": ["Plane-wave PAW in the DFT code. Sites and paths were searched on a learned potential that was corrected to each member's first method, and were converged in every semilocal one, while any hybrid's values are single points. An adsorption energy is from the clean slab and the free atom, and is negative where the atom binds. Against 26 measured adsorption energies of metal atoms, nearly all on metals, r²SCAN+rVV10's median error is 26% (0.53 eV; always guessing the measured median gives 15%), and it binds too strongly in 21. That misses our mark of 10%."], "members": [{"member": "Cu", "r²SCAN+rVV10": -4.016, "PBEsol": -3.96, "RPBE": -3.166}, {"member": "Mo", "r²SCAN+rVV10": -5.247, "PBEsol": -6.275, "RPBE": -5.066}, {"member": "Ru", "r²SCAN+rVV10": -6.746, "PBEsol": -7.657, "RPBE": -6.258}, {"member": "W", "r²SCAN+rVV10": -6.932, "PBEsol": -7.73, "RPBE": -6.483}], "agreement": {"margin": 0.02, "all methods": {"on_each_member's_sign": {"agree": 4, "disagree": 0}, "on_each_pair's_order": {"agree": 6, "disagree": 0}}, "PBEsol against r²SCAN+rVV10": {"on_each_member's_sign": {"agree": 4, "disagree": 0}, "on_each_pair's_order": {"agree": 6, "disagree": 0}, "mean_difference": -0.67, "mean_absolute_difference_as_percent_of_the_mean_size": 12.2, "mean_absolute_difference_in_changes_between_members_as_percent_of_their_mean_size": 32.8}, "RPBE against r²SCAN+rVV10": {"on_each_member's_sign": {"agree": 4, "disagree": 0}, "on_each_pair's_order": {"agree": 6, "disagree": 0}, "mean_difference": 0.492, "mean_absolute_difference_as_percent_of_the_mean_size": 8.6, "mean_absolute_difference_in_changes_between_members_as_percent_of_their_mean_size": 20.0}}}]}